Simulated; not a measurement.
{"formula": "C16H34N6O4S2", "space_group": "P-1", "property": "spin–orbit splittings at the band edges", "method": {"name": "r²SCAN with spin–orbit coupling", "program": "dft", "known_error": "In our tests on 11 semiconductors with no atom heavier than tellurium, r²SCAN's split-off energies were typically 5% under the measured ones (in Carrier and Wei, arXiv:cond-mat/0403409), while its gaps are usually too narrow, and its spin splittings have had only one test against measurement (Sakano et al., arXiv:1205.3005)."}, "notes": ["The bands, and so the gap, were made self-consistent with spin–orbit coupling, with no atom moved.", "The crystal has an inversion, which with time reversal keeps every level twofold, so no band's spins are split.", "Coordinates of k are in the reciprocal axes of the conventional cell.", "The remaining notes are on the crystal's structure and ground state.", "In a crystal of molecules, the gap in r²SCAN+rVV10 was typically 35 to 45% narrower than by G₀W₀ in our tests."], "structure": {"cell": {"a": 7.476, "b": 8.329, "c": 9.864, "alpha": 117.21, "beta": 97.56, "gamma": 99.93}, "sites": [["C", "2i", 0.0599, 0.1992, 0.4642], ["C", "2i", 0.0784, 0.6993, 0.9153], ["C", "2i", 0.2159, 0.8497, 0.0624], ["C", "2i", 0.2524, 0.7795, 0.5813], ["C", "2i", 0.2525, 0.2963, 0.4698], ["C", "2i", 0.255, 0.5827, 0.4693], ["C", "2i", 0.262, 0.8093, 0.1932], ["C", "2i", 0.3322, 0.2151, 0.9782], ["H", "2i", 0.03, 0.2468, 0.1224], ["H", "2i", 0.0409, 0.2586, 0.5843], ["H", "2i", 0.0474, 0.0493, 0.4181], ["H", "2i", 0.0113, 0.5858, 0.9328], ["H", "2i", 0.1189, 0.5078, 0.3852], ["H", "2i", 0.148, 0.642, 0.8191], ["H", "2i", 0.1336, 0.7788, 0.2293], ["H", "2i", 0.1665, 0.9484, 0.8544], ["H", "2i", 0.2695, 0.8689, 0.5274], ["H", "2i", 0.2739, 0.2534, 0.3515], ["H", "2i", 0.3143, 0.6841, 0.1521], ["H", "2i", 0.3523, 0.2527, 0.5289], ["H", "2i", 0.363, 0.5816, 0.4037], ["H", "2i", 0.3677, 0.8414, 0.6858], ["H", "2i", 0.3674, 0.9256, 0.2926], ["H", "2i", 0.4737, 0.5371, 0.8772], ["H", "2i", 0.494, 0.307, 0.1962], ["O", "2i", 0.0823, 0.7788, 0.6325], ["O", "2i", 0.2921, 0.4945, 0.5603], ["N", "2i", 0.2523, 0.0468, 0.9618], ["N", "2i", 0.2976, 0.0114, 0.0832], ["N", "2i", 0.4542, 0.3406, 0.1127], ["S", "2i", 0.2691, 0.2602, 0.8302]], "relaxed_in": "r²SCAN+rVV10", "starting_structure": "a measured one from the Crystallography Open Database"}, "values": {"r²SCAN_gap_without_the_coupling_eV": 3.34, "r²SCAN_gap_with_the_coupling_eV": 3.34, "valence_top_at": "zone-boundary point k = (0, 0.5, 0)", "conduction_bottom_at": "zone-boundary point k = (0, 0.5, −0.5)", "valence_spin_splitting_meV": 0, "valence_spin_splitting_coefficient_α_eV_Å": 0, "conduction_spin_splitting_meV": 0, "conduction_spin_splitting_coefficient_α_eV_Å": 0}, "ground_state": {"method": "r²SCAN+rVV10", "program": "dft", "energy_above_hull_meV_per_atom": 197, "magnetic_order": "none"}, "notes_on_the_results": {"notes": ["Without the coupling, neither edge is a threefold level that lies clear of the other bands, so no split-off energy is given.", "The remaining notes are on the crystal's structure and ground state.", "Its volume ends 7% smaller than in the measured structure from which it began. The calculation leaves out thermal and zero-point expansion."]}, "run_times": {"this_property": ["r²SCAN single point, 2 runs (62 atoms): 7 s (3×3×3 k-mesh) and 18 s (96 k-points) on 16 vCPUs (AMD EPYC).", "r²SCAN single point with band energies, 2 runs (62 atoms, 3×3×3 k-mesh): 14 s (bands at 14 k-points) and 23 s (bands at 88 k-points) on 16 vCPUs.", "r²SCAN+SOC single point with band energies (62 atoms, 3×3×3 k-mesh, with a search for the band edges over many further k-points): 23 s on 16 vCPUs (AMD EPYC).", "Together these used 23 vCPU-minutes."]}}